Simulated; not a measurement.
{"material": "amorphous Si₇₉N₁₆H₅ at 2.418 g/cm³", "nominal_atomic_percent": {"H": 5.0, "N": 16.0, "Si": 79.0}, "how_its_cells_were_made": "Learned potentials (NEPs) cooled 6 melts of about 105 atoms (starting temperature 2800 to 3200 K) at 6.5 to 390 K/ps, at the stated density. Of several coolings of each, the amorphous one of lowest energy was annealed by the learned potential PET-MAD. The amorphous ones were 6 from NEP89. VASP, in r²SCAN+rVV10 without spin, then relaxed each glass's atoms at 0 K. Springs hindered gas molecules from forming while it was hot. The density is an input. So fast a quench leaves far more dangling bonds than a real film has, and the composition may really crystallise or unmix.", "cell": "Number 5 of 6. One cell's values scatter about the glass's.", "atoms_in_the_cell": {"H": 5, "N": 17, "Si": 83}, "structure": {"method": "A learned potential's quench, last relaxed in r²SCAN+rVV10 by our DFT code.", "cubic_cell_side_angstrom": 12.091, "positions_angstrom": {"H": [[11.44, 4.79, 3.5], [6.38, 7.22, 0.05], [0.98, 3.04, 2.43], [6.65, 6.74, 9.64], [1.26, 0.83, 2.42]], "N": [[9.57, 0.53, 7.8], [3.59, 11.85, 2.13], [3.25, 4.24, 2.68], [11.0, 0.34, 5.23], [4.26, 5.75, 0.5], [2.04, 3.55, 5.48], [2.98, 2.15, 0.85], [2.32, 2.72, 10.17], [8.38, 1.32, 5.42], [2.59, 5.64, 10.44], [2.93, 1.28, 4.39], [1.65, 4.45, 0.29], [9.32, 10.49, 5.89], [4.71, 3.59, 4.91], [0.12, 4.72, 9.88], [1.34, 11.09, 4.09], [11.49, 8.78, 6.97]], "Si": [[7.02, 8.04, 3.58], [1.99, 9.65, 4.88], [10.9, 10.14, 9.94], [4.44, 1.35, 7.43], [5.61, 10.84, 11.51], [1.03, 0.81, 7.48], [3.21, 4.34, 4.46], [8.2, 0.28, 8.94], [10.83, 11.31, 1.88], [6.14, 6.18, 6.58], [6.59, 1.87, 8.25], [4.69, 5.07, 2.04], [8.62, 1.1, 11.24], [9.51, 0.14, 6.09], [4.99, 6.99, 3.46], [6.72, 11.44, 2.54], [7.79, 9.76, 6.31], [1.56, 1.88, 5.29], [9.8, 6.28, 5.6], [7.71, 2.66, 6.38], [10.76, 4.06, 10.65], [6.86, 3.75, 9.6], [1.79, 6.56, 7.45], [4.04, 8.32, 10.24], [8.8, 9.04, 10.08], [8.19, 6.06, 0.43], [4.45, 7.53, 5.68], [7.87, 7.5, 5.72], [6.32, 4.21, 5.25], [2.13, 3.45, 1.6], [4.01, 8.45, 1.98], [6.93, 2.73, 11.69], [9.32, 4.36, 6.88], [8.23, 6.74, 10.24], [10.32, 4.31, 2.62], [1.81, 7.85, 1.21], [5.66, 5.61, 8.81], [11.02, 1.4, 8.32], [11.41, 1.98, 4.73], [1.43, 4.13, 7.03], [5.25, 10.07, 9.34], [3.0, 1.52, 11.29], [2.6, 5.9, 0.08], [8.08, 4.24, 3.49], [10.73, 9.51, 5.52], [8.26, 1.92, 3.74], [10.35, 1.92, 2.58], [4.02, 11.11, 7.66], [4.26, 9.88, 5.58], [2.51, 6.46, 5.11], [2.46, 2.42, 8.42], [0.11, 8.3, 10.51], [11.3, 3.23, 6.84], [0.14, 6.35, 9.17], [8.61, 11.61, 1.03], [4.91, 7.37, 0.14], [10.4, 8.77, 1.94], [6.36, 10.14, 4.46], [2.3, 0.15, 3.21], [3.45, 6.37, 9.14], [4.49, 1.8, 5.04], [11.68, 11.2, 4.2], [10.83, 1.68, 10.71], [7.43, 10.15, 8.59], [10.43, 5.34, 0.53], [1.8, 10.93, 8.42], [11.6, 7.41, 0.49], [1.16, 9.03, 7.13], [11.65, 11.67, 11.65], [4.68, 10.6, 1.6], [2.13, 9.21, 11.3], [10.94, 7.19, 7.4], [7.7, 9.79, 12.03], [6.9, 4.27, 1.44], [1.23, 7.76, 3.69], [5.31, 1.05, 11.52], [1.62, 4.23, 10.65], [4.34, 1.27, 1.54], [1.79, 11.49, 10.83], [10.93, 7.74, 4.0], [8.97, 4.77, 9.19], [5.98, 1.4, 3.26], [8.18, 8.14, 1.56]]}}, "density": {"method": "It's an input.", "g_per_cm3": 2.42}, "pressure": {"method": "The static pressure at that density, in r²SCAN+rVV10 by our DFT code.", "known_error": "It was within 1.5 GPa of VASP's in 19 films. It depends on the quench, and isn't a prediction of a deposited film's stress.", "gpa": -0.5}, "thermal_conductivity": {"method": "Calculated by the harmonic theory of Allen and Feldman, in r²SCAN+rVV10 without spin, by our plane-wave PAW DFT code. That relaxed the cell's atoms again at its volume, to 0.003 eV/Å, and found its force constants by perturbation theory, at 500 eV and the k-point (¼, ¼, ¼). They were interpolated to 4×4×4 wavevectors. The long-ranged forces of the Born charges are left out in this cell, where the filled and empty levels at that k-point, which may be a defect's, lie within 0.5 eV, and the levels there are smeared by 0.05 eV. A mode's diffusivity sums its couplings to the others by the heat flux, and we gave that sum's delta function a Gaussian's standard deviation of 1.2 meV, which is four spacings of the lower half of the modes. The modes have Bose–Einstein statistics, and the structure is frozen at every temperature. Anharmonicity, the long free paths of sound waves, any electrons' heat and a film's interfaces are left out.", "known_error": "It failed its check, and can read far too low. For 17 films of silicon nitride, silicon and carbon at room temperature, it gave a median 0.7 of the measured value, and 0.4 to 1.0 for eight in ten. It told them apart no better than one constant does. Hydrogenated silicon came out at a third of the measured value, and a bulk diamond-like carbon at under a tenth. Three carbon films read 0.8 to 1.5 at room temperature, and 0.4 to 0.9 at 100 K.", "cautions": ["Some of these results are doubtful; see the notes after them."], "at_300_k_w_per_m_k": 0.75, "along_x_y_and_z_at_300_k_w_per_m_k": [0.744, 0.768, 0.739], "by_temperature_w_per_m_k": {"100 K": 0.428, "150 K": 0.577, "200 K": 0.665, "250 K": 0.717, "300 K": 0.75, "400 K": 0.788, "500 K": 0.807, "600 K": 0.818}, "notes_on_the_results": {"cautions": ["In this cell, halving or doubling the Gaussian changes the value at 100 K by 17%."]}}, "run_times": ["r²SCAN+rVV10 relaxation, perturbation theory and Allen–Feldman sums in our DFT code (105 atoms): 745 s on 16 vCPUs (AMD EPYC)."]}